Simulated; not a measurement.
{"formula": "MgNi2AsO6", "space_group": "P1", "property": "orbital make-up of the electronic states", "method": {"name": "r²SCAN+U (U = 2.4 eV on Ni), with Löwdin's projections of the states", "program": "our DFT code", "known_error": "In our tests on eleven compounds of Cr to Ni, VASP's U, which acts on other orbitals than our DFT code's, gave the d states 1 to 9 points more of the valence edge, in one made the lowest empty state another band's, and moved the d states' centre up by up to 0.4 eV and the anion's p down by up to 0.6 in the five where those were compared, while another choice of orbitals often changes a share by 10 to 60% of itself."}, "notes": ["Our DFT code projects the states on free atoms' orbitals, made orthogonal by Löwdin's method, and our own script averages over energy, so counts and shares are approximate.", "A shell's centre is the mean energy of the middle 80% of its filled states, over all its element's atoms, and its marks are the means around their 10% and 90% points. Its count includes its share of the bonds, so a formally empty shell has one too.", "What a shell has below the lowest energy that is counted, as in the 2s bands of N, O and F, is left out, so its count can be short.", "Energies are from the valence-band top, and states are counted down to −12 eV, or −17 for As 4s. A shell may have gaps between its marks, so its centre is a mean and needn't be a level. Weight in a distant band can pull a mark far out, and the centre too.", "The U lowers the filled states of the shell that it acts on and raises the empty ones, so these figures depend on its size.", "The shares of the highest filled and the lowest empty state are means over any states that are degenerate with them. Those within 0.3 eV can differ, since a flatter band nearby can outweigh that state.", "The rest of the states lies in shells that aren't named, such as most elements' outer s, or in no orbital, as between the atoms. Most metals' empty p shells aren't projected on, so their neighbours' counts and shares take in part of that weight.", "The remaining notes are on the crystal's structure and ground state.", "In our tests on oxides of divalent Mn or Ni, the gap in r²SCAN with a U was mostly too narrow, by up to 1.8 eV.", "r²SCAN+U can choose the wrong magnetic order, or give one to a crystal that really has none."], "caution": "The crystal's structure or ground state is in some doubt; see the notes after the results.", "values": {"filled_shells": {"Ni 3d": {"electrons_per_atom": 8.1, "centre_eV": -3.12, "lower_mark_eV": -5.7, "upper_mark_eV": -1.2}, "As 4s": {"electrons_per_atom": 0.7, "centre_eV": -9.94, "lower_mark_eV": -10.3, "upper_mark_eV": -6.9}, "As 4p": {"electrons_per_atom": 1.1, "centre_eV": -6.09, "lower_mark_eV": -7.0, "upper_mark_eV": -3.2}, "O 2p": {"electrons_per_atom": 5.1, "centre_eV": -3.44, "lower_mark_eV": -6.7, "upper_mark_eV": -1.0}}, "shares_within_0.3_eV_of_the_valence_band_top_percent": {"O 2p": 68, "Ni 3d": 29, "the rest": 3}, "shares_within_0.3_eV_of_the_conduction_band_bottom_percent": {"O 2p": 57, "Ni 3d": 39, "As 4p": 1, "the rest": 4}, "shares_of_the_highest_filled_state_percent": {"O 2p": 69, "Ni 3d": 28, "the rest": 2}, "shares_of_the_lowest_empty_state_percent": {"O 2p": 56, "Ni 3d": 39, "As 4p": 1, "the rest": 4}}, "structure": {"cell": {"a": 4.877, "b": 4.923, "c": 5.313, "alpha": 62.86, "beta": 89.86, "gamma": 61.36}, "sites": [["Mg", "1a", 0, 0, 0], ["Ni", "1a", 0.2855, 0.4315, 0.8617], ["Ni", "1a", 0.7953, 0.4058, 0.3982], ["As", "1a", 0.4813, 0.0283, 0.4575], ["O", "1a", 0.0995, 0.4917, 0.203], ["O", "1a", 0.2298, 0.9185, 0.6738], ["O", "1a", 0.4013, 0.9211, 0.191], ["O", "1a", 0.5911, 0.1984, 0.6601], ["O", "1a", 0.6886, 0.2201, 0.1991], ["O", "1a", 0.8517, 0.5664, 0.6527]], "relaxed_in": "r²SCAN+U (U = 2.4 eV on Ni)", "starting_structure": "a calculated one from the Alexandria database"}, "ground_state": {"method": "r²SCAN+U", "program": "our DFT code", "energy_above_hull_meV_per_atom": 47, "magnetic_order": "antiferromagnetic"}, "notes_on_the_results": {"notes": ["The remaining notes are on the crystal's structure and ground state.", "The electrons with a U may settle in several states, and this is the lowest that a search found in this cell."]}, "run_times": {"this_property": ["Our DFT code, r²SCAN+U single point with density of states (20 atoms, 144 k-points, 1,056-point k-mesh for the density of states, spin-polarised): 3.6 min on 16 vCPUs (AMD EPYC)."]}}